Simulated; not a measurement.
{"formula": "C2H14CuF8N2O4V2", "space_group": "P-1", "property": "band gap", "method": {"name": "HSE06, without phonons or spin–orbit coupling", "program": "dft", "known_error": "In our tests on 44 magnetic insulators of 3d metals, HSE06 missed the measured gap, mostly an edge of absorption, by 0.7 eV on average, and was usually too wide."}, "notes": ["Excitations within a partly filled d shell can absorb light far below this gap.", "Coordinates of k are in the reciprocal axes of the conventional cell.", "The remaining notes are on the crystal's structure and ground state.", "r²SCAN binds monovalent Cu in oxides too weakly against divalent Cu and the metal, by about 0.1 eV for each Cu atom in our test against measurement. So it makes Cu₂O unstable against CuO and Cu, though the real one is stable.", "r²SCAN+U+rVV10 can choose the wrong magnetic order, or give one to a crystal that really has none."], "caution": "The crystal's structure or ground state is in some doubt; see the notes after the results.", "structure": {"cell": {"a": 6.631, "b": 6.742, "c": 7.341, "alpha": 82.57, "beta": 67.08, "gamma": 72.39}, "sites": [["N", "2i", 0.0937, 0.4704, 0.2268], ["H", "2i", 0.0317, 0.4069, 0.7974], ["H", "2i", 0.1222, 0.6508, 0.5216], ["H", "2i", 0.1219, 0.3485, 0.1419], ["H", "2i", 0.1664, 0.2799, 0.4547], ["H", "2i", 0.2441, 0.5117, 0.1815], ["H", "2i", 0.2516, 0.8373, 0.6712], ["H", "2i", 0.3164, 0.6766, 0.8288], ["Cu", "1a", 0, 0, 0], ["V", "2i", 0.4491, 0.85, 0.2026], ["C", "2i", 0.0262, 0.407, 0.4384], ["O", "2i", 0.1878, 0.7825, 0.8082], ["O", "2i", 0.3592, 0.884, 0.4368], ["F", "2i", 0.1557, 0.8816, 0.1819], ["F", "2i", 0.2262, 0.2189, 0.8688], ["F", "2i", 0.4469, 0.1362, 0.1156], ["F", "2i", 0.492, 0.5603, 0.179]], "relaxed_in": "r²SCAN+U+rVV10 (U = 1 eV on V)", "starting_structure": "a measured one from the Crystallography Open Database"}, "values": {"band_gap_eV": 3.45, "gap_type": "direct", "valence_top_at": "Γ", "conduction_bottom_at": "Γ", "least_direct_gap_eV": 3.45, "sizes_of_the_largest_moments_within_atomic_spheres_μB": {"Cu": 0.81, "V": 0.73, "O": 0.1}}, "ground_state": {"method": "r²SCAN+U+rVV10", "program": "dft", "energy_above_hull_meV_per_atom": 83, "band_gap_eV": 0.92, "magnetic_order": "ferrimagnetic", "kind_of_order_is_decided_in_this_method": false}, "notes_on_the_results": {"notes": ["Both edges belong to the majority spin.", "The valence bands are as high at the zone-boundary point k = (0, 0, 0.5), to within 0.01 eV.", "The conduction bands are as low at the zone-boundary point k = (0, 0.5, 0), to within 0.01 eV.", "The remaining notes are on the crystal's structure and ground state.", "The magnetic order is undecided, since the lowest states are too close to rank with confidence."]}, "run_times": {"this_property": ["HSE06 single point with band energies (33 atoms, 36 k-points, bands at 7 k-points, spin-polarised): 84 s on 16 vCPUs (AMD EPYC)."]}}